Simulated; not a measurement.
{"property": "hyperfine couplings of a paramagnetic defect, as ESR and ENDOR would see them", "host": "rutile TiO₂", "formula": "TiO2", "defect": "Co on a site of Ti", "symbol": "Co_Ti", "charge": 1, "spin_S": "1", "method": "Every coupling is calculated by DFT, and not measured, in the plane-wave PAW program VASP 6.6.1 (a patched build), with the tensors as in Szász, Hornos, Marsman and Gali (Phys. Rev. B 88, 075202). Each is under its method's name: the screened hybrid HSE06; DD-PBE0, an unscreened hybrid with a share of 1/ε∞ = 0.143 of exact exchange (with ε∞ from r²SCAN in our DFT code); the meta-GGA r²SCAN; or the GGA PBEsol. With less exact exchange a trapped carrier tends to spread further. The cell has 144 sites, on r²SCAN's lattice from our DFT code, with the Γ point alone, a cutoff of 400 eV and the PAW files Co_pv, O and Ti_sv. The starting structure and the spin came from an earlier search over sites, shapes and spins, in r²SCAN and HSE06 in our DFT code. HSE06 relaxed it at that spin, aiming at forces under 0.05 eV/Å. Each method was then made self-consistent at that one structure and spin, from HSE06's orbitals. The contact term includes VASP's perturbative term for the core's polarisation at Co, O and Ti, which VASP finds with a GGA's potential in every method. No zero-field splitting is given, since this method can't give one for spins on heavier atoms or on separate anions. The calculation is scalar-relativistic, with no spin–orbit coupling, and so has no g shift and no orbital term. It has no vibrations either. Nuclear spins, moments and abundances are from EasySpin's table, after Stone (IAEA INDC(NDS)-0658 and 0650).", "lab_check": "For transition-metal guests' own nuclei, the method missed its check against 28 measured couplings: HSE06's median error in a coupling's size was 39%, with 8 within 30%. DD-PBE0's was 39%, r²SCAN's 51% and PBEsol's 48%. Even the 16 d³ and d⁵ ions of V to Fe, which have little orbital moment, were all too small in size in HSE06, by 30 to 57%. The 5 d⁷ and d⁸ ions of Co, Ni and Cu, whose orbital term is left out, were all too large, by 15 to 216%. For nuclei other than transition-metal guests' own, the method passed its check against 73 measured couplings of 45 centres: HSE06's median error in a coupling's size was 7%, with 65 within 30%. DD-PBE0's was 7%, r²SCAN's 10% and PBEsol's 19%. HSE06's median error in 16 measured quadrupole couplings' sizes was 8%, and 58 of 71 centres had the point group of their source's model. Signs weren't checked, and many of the measured values were read from abstracts or from others' tables. Another 8 measured centres have no finished calculation.", "known_error": "In tests in HSE06 on a few centres, the largest coupling of the atom with the most spin changed by up to 7% in a cell twice as large (5 centres, in SiC, AlN, Si₃N₄ and HfO₂), by up to 3% with a higher cutoff and finer grids (9 centres), and by under 1% when relaxed further (10). In the first two of those tests, weaker couplings changed by up to 11% and 6%. All of those were at the Γ point. For five more centres in smaller cells of InGaZnO₄, In₂O₃ and ZnO, three of them at a mean-value point, the higher cutoff and finer grids changed none by over 4%. In narrower gaps the spin reaches further, and the errors are larger: for Se⁺ in Si, in PBEsol, 512 sites on a mesh changed the nearest Si's coupling by about 20%, and a weaker one by over a factor of two. Each PAW file was tested on a few small radicals or free ions, against all-electron X2C in PySCF in the same functional, with the coupling's operator by our own code. Each isotope below has VASP's error in a for the worst test with s-like spin, and for the worst with pure p or d spin, whose a comes from polarisation alone, where there was such a test. Those errors are percentages of the all-electron HSE06 value, and a positive one lies on the side away from zero. With p or d spin, much of r²SCAN's and PBEsol's difference from HSE06 in a is this error in the core's treatment, so b and the atoms' spins compare the functionals more fairly. The field gradients weren't tested in that way. Quadrupole couplings of B, Zn, Ga, Ge and In may be somewhat off. Searching 47 defects again, with three times the random moves, found a state that was over 0.1 eV lower at 5 of their 154 stable charges (3%), all in oxides.", "definitions": "Couplings are for H = S·A·I, with the state's whole spin S, and include the sign of the isotope's magnetic moment. The isotropic part a is the contact term. The axial part b is half of the dipolar principal value of largest size, so an axial tensor has a + 2b along its axis and a − b across it. At g = 2, 28.0 MHz splits a line by 1 mT. Vzz is the electric field gradient's principal value of largest size, and η is |Vxx − Vyy|/|Vzz|. In the methods other than HSE06, b and Vzz are from the principal values whose axes lie nearest to HSE06's. An atom's spin is the net spin, in electrons, of all the space that is nearer to it than to any other atom, so a vacancy's is shared among its neighbours. The parts by angular momentum are those within its PAW sphere, which misses much of a diffuse orbital and can take in some of a neighbour's. Places are in Å from the defect's middle. They and the axes are in the Cartesian frame of the primitive cell below. A small v is a vacancy.", "notes": ["In the search this charge was never the lowest, at any Fermi level in the gap, so it would be seen only out of equilibrium, as after light or irradiation.", "Spin lies in the d shell of Co. Except in high-spin d⁵ and octahedral d³, the missing orbital term can change its couplings by up to a factor of three, or even their sign."], "structure_in_HSE06": {"in_words": "One Co lies on a 6-fold site of Ti, with 6 O at 1.81 to 1.92 Å.", "atoms_as_element_x_y_z_spin": ["Co 0.00 0.00 0.00 0.30", "O -1.28 -1.28 0.00 0.80", "O 0.86 -0.87 1.34 0.80", "O -0.88 0.88 1.45 0.00", "O -0.88 0.89 -1.45 0.01", "O 1.36 1.36 -0.01 0.01", "O 0.89 -0.88 -1.46 0.00"]}, "spin_on_all_atoms_by_element": {"HSE06": {"Co": 0.3, "O": 1.77, "Ti": -0.07}, "DD-PBE0": {"Co": 0.55, "O": 1.52, "Ti": -0.07}, "r²SCAN": {"Co": 0.64, "O": 1.45, "Ti": -0.08}, "PBEsol": {"Co": 0.86, "O": 1.2, "Ti": -0.06}}, "isotopes": {"⁵⁹Co": {"I": "7/2", "γ/2π_MHz/T": 10.077, "Q_barn": 0.42, "natural_abundance_percent": 100.0, "tests_on_radicals": {"with pure d spin": {"all_electron_a_in_HSE06_MHz": -307, "VASP's_error_percent": {"HSE06": 6, "r²SCAN": 34, "PBEsol": 7}}}}, "¹⁷O": {"I": "5/2", "γ/2π_MHz/T": -5.774, "Q_barn": -0.0256, "natural_abundance_percent": 0.038, "tests_on_radicals": {"with s-like spin": {"all_electron_a_in_HSE06_MHz": -275, "VASP's_error_percent": {"HSE06": 3, "r²SCAN": 15, "PBEsol": 6}}, "with pure p spin": {"all_electron_a_in_HSE06_MHz": -58.8, "VASP's_error_percent": {"HSE06": 5, "r²SCAN": 69, "PBEsol": 19}}, "VASP's_error_in_b_in_HSE06_percent": 2}}, "⁴⁷Ti": {"I": "5/2", "γ/2π_MHz/T": -2.404, "Q_barn": 0.302, "natural_abundance_percent": 7.44, "tests_on_radicals": {"with pure d spin": {"all_electron_a_in_HSE06_MHz": 54.8, "VASP's_error_percent": {"HSE06": 21, "r²SCAN": -7}}, "with s-like spin": {"all_electron_a_in_HSE06_MHz": -40.1, "VASP's_error_percent": {"HSE06": -18, "r²SCAN": 28, "PBEsol": -20}}, "VASP's_error_in_b_in_HSE06_percent": 6}}}, "about_the_shells": "No symmetry was imposed on the runs. The approximate point group has those of the crystal's operations that keep the nearby atoms within 0.07 Å (0.2 Å in a flexible network, if its bonds match), and the main spins and their couplings within 15%, in HSE06 or on a mesh if one was run. Spins and tensors are averaged over it, since the supercell and its k-point often have less symmetry than the defect. Where they split like nuclei by more than that, the group found is too low. A shell is the nuclei of one element that lie about as far from the defect's middle and whose principal values match within about 5% of the largest, by symmetry or by chance. Its values are their mean, and its place, neighbours and axis are those of one of them. Only the defect's own atoms, those with the most spin and the most strongly coupled are given, and none that lies nearly as close to the defect's image in the next cell. The values are for one frozen structure, whose spin can be gathered on fewer atoms than ESR finds. A real centre that hops or tunnels between like distortions shows their average, and one on another of the host's sites may differ.", "approximate_point_group": "C1", "shells": [{"nucleus": "⁵⁹Co", "count": 1, "role": "the defect's own", "place_Å": "0.00 0.00 0.00", "from_the_nearest_atom_with_the_most_spin_Å": 1.81, "neighbours": "6 O at 1.81 to 1.92 Å", "spin_on_each_atom": {"HSE06": 0.303, "DD-PBE0": 0.554, "r²SCAN": 0.637, "PBEsol": 0.857}, "spin_in_its_sphere_in_HSE06": {"s": -0.005, "p": -0.01, "d": 0.296}, "isotropic_a_MHz": {"HSE06": -64.2, "DD-PBE0": -70.6, "r²SCAN": -74.9, "PBEsol": -79.0}, "core's_part_of_a_in_HSE06_MHz": -36.8, "axial_b_MHz": {"HSE06": -29.9, "DD-PBE0": -45.8, "r²SCAN": -38.2, "PBEsol": -36.6}, "principal_values_in_HSE06_MHz": [-124, -41.7, -26.9], "axis_of_b_in_HSE06": "-0.27 0.34 0.90", "quadrupole_coupling_eQVzz/h_MHz": {"HSE06": -45.6, "DD-PBE0": -74.2, "r²SCAN": -70.3, "PBEsol": -63.7}, "η_in_HSE06": 0.77}, {"nucleus": "¹⁷O", "count": 2, "role": "the one with the most spin in HSE06", "place_Å": "-1.28 -1.28 0.00", "neighbours": "1 Co at 1.81 Å and 2 Ti at 2.21 to 2.23 Å", "spin_on_each_atom": {"HSE06": 0.798, "DD-PBE0": 0.658, "r²SCAN": 0.602, "PBEsol": 0.437}, "spin_in_its_sphere_in_HSE06": {"s": 0.013, "p": 0.652}, "isotropic_a_MHz": {"HSE06": -28.2, "DD-PBE0": -19.1, "r²SCAN": -37.7, "PBEsol": -9.38}, "core's_part_of_a_in_HSE06_MHz": 52.6, "axial_b_MHz": {"HSE06": -59.4, "DD-PBE0": -50.3, "r²SCAN": -45.8, "PBEsol": -32.8}, "principal_values_in_HSE06_MHz": [-147, 33.5, 28.9], "axis_of_b_in_HSE06": "0.72 -0.69 0.06", "quadrupole_coupling_eQVzz/h_MHz": {"HSE06": -10.8, "DD-PBE0": -7.6, "r²SCAN": -6.19, "PBEsol": -2.06}, "η_in_HSE06": 0.75}, {"nucleus": "¹⁷O", "count": 1, "place_Å": "1.39 1.36 2.93", "from_the_nearest_atom_with_the_most_spin_Å": 2.79, "neighbours": "3 Ti at 1.87 to 2.01 Å", "spin_on_each_atom": {"HSE06": 0.018, "DD-PBE0": 0.018, "r²SCAN": 0.019, "PBEsol": 0.016}, "spin_in_its_sphere_in_HSE06": {"s": 0.001, "p": 0.016}, "isotropic_a_MHz": {"HSE06": -2.0, "DD-PBE0": -1.56, "r²SCAN": -2.19, "PBEsol": -1.42}, "core's_part_of_a_in_HSE06_MHz": 1.31, "axial_b_MHz": {"HSE06": -1.67, "DD-PBE0": -1.68, "r²SCAN": -1.73, "PBEsol": -1.38}, "principal_values_in_HSE06_MHz": [-5.34, -0.44, -0.22], "axis_of_b_in_HSE06": "-0.09 0.88 0.47", "quadrupole_coupling_eQVzz/h_MHz": {"HSE06": -1.81, "DD-PBE0": -1.68, "r²SCAN": -1.58, "PBEsol": -1.52}, "η_in_HSE06": 0.88}, {"nucleus": "¹⁷O", "count": 1, "place_Å": "-0.89 -3.68 1.45", "from_the_nearest_atom_with_the_most_spin_Å": 2.83, "neighbours": "3 Ti at 1.90 to 2.02 Å", "spin_on_each_atom": {"HSE06": 0.018, "DD-PBE0": 0.017, "r²SCAN": 0.017, "PBEsol": 0.015}, "spin_in_its_sphere_in_HSE06": {"s": 0.001, "p": 0.016}, "isotropic_a_MHz": {"HSE06": -1.7, "DD-PBE0": -1.23, "r²SCAN": -1.61, "PBEsol": -0.67}, "core's_part_of_a_in_HSE06_MHz": 1.32, "axial_b_MHz": {"HSE06": -1.75, "DD-PBE0": -1.62, "r²SCAN": -1.63, "PBEsol": -1.34}, "principal_values_in_HSE06_MHz": [-5.2, 0.13, -0.04], "axis_of_b_in_HSE06": "0.20 0.88 -0.42", "quadrupole_coupling_eQVzz/h_MHz": {"HSE06": 1.73, "DD-PBE0": 1.46, "r²SCAN": 1.35, "PBEsol": 1.02}, "η_in_HSE06": 0.95}, {"nucleus": "¹⁷O", "count": 1, "place_Å": "-1.38 -1.41 2.94", "from_the_nearest_atom_with_the_most_spin_Å": 2.81, "neighbours": "3 Ti at 1.93 to 1.98 Å", "spin_on_each_atom": {"HSE06": 0.017, "DD-PBE0": 0.02, "r²SCAN": 0.022, "PBEsol": 0.025}, "spin_in_its_sphere_in_HSE06": {"s": 0.001, "p": 0.016}, "isotropic_a_MHz": {"HSE06": -1.83, "DD-PBE0": -1.57, "r²SCAN": -2.39, "PBEsol": -1.97}, "core's_part_of_a_in_HSE06_MHz": 1.34, "axial_b_MHz": {"HSE06": -1.67, "DD-PBE0": -1.82, "r²SCAN": -1.96, "PBEsol": -2.0}, "principal_values_in_HSE06_MHz": [-5.17, -0.33, 0.02], "axis_of_b_in_HSE06": "0.83 -0.14 -0.53", "quadrupole_coupling_eQVzz/h_MHz": {"HSE06": 1.89, "DD-PBE0": 1.61, "r²SCAN": 1.51, "PBEsol": 1.27}, "η_in_HSE06": 0.62}, {"nucleus": "¹⁷O", "count": 1, "place_Å": "-3.67 -0.89 -1.48", "from_the_nearest_atom_with_the_most_spin_Å": 2.83, "neighbours": "3 Ti at 1.94 to 1.98 Å", "spin_on_each_atom": {"HSE06": 0.016, "DD-PBE0": 0.017, "r²SCAN": 0.017, "PBEsol": 0.012}, "spin_in_its_sphere_in_HSE06": {"s": 0.001, "p": 0.014}, "isotropic_a_MHz": {"HSE06": -1.89, "DD-PBE0": -1.48, "r²SCAN": -1.79, "PBEsol": -0.54}, "core's_part_of_a_in_HSE06_MHz": 1.18, "axial_b_MHz": {"HSE06": -1.55, "DD-PBE0": -1.57, "r²SCAN": -1.55, "PBEsol": -1.08}, "principal_values_in_HSE06_MHz": [-4.98, -0.39, -0.29], "axis_of_b_in_HSE06": "0.87 0.16 0.46", "quadrupole_coupling_eQVzz/h_MHz": {"HSE06": 1.8, "DD-PBE0": 1.53, "r²SCAN": 1.42, "PBEsol": 1.1}, "η_in_HSE06": 0.81}, {"nucleus": "¹⁷O", "count": 2, "place_Å": "-3.67 -0.90 1.46", "from_the_nearest_atom_with_the_most_spin_Å": 2.83, "neighbours": "3 Ti at 1.93 to 1.99 Å", "spin_on_each_atom": {"HSE06": 0.014, "DD-PBE0": 0.016, "r²SCAN": 0.019, "PBEsol": 0.023}, "spin_in_its_sphere_in_HSE06": {"p": 0.013}, "isotropic_a_MHz": {"HSE06": -1.6, "DD-PBE0": -1.36, "r²SCAN": -2.01, "PBEsol": -1.08}, "core's_part_of_a_in_HSE06_MHz": 1.08, "axial_b_MHz": {"HSE06": -1.43, "DD-PBE0": -1.53, "r²SCAN": -1.74, "PBEsol": -1.85}, "principal_values_in_HSE06_MHz": [-4.46, -0.2, -0.13], "axis_of_b_in_HSE06": "0.89 0.15 -0.44", "quadrupole_coupling_eQVzz/h_MHz": {"HSE06": 1.73, "DD-PBE0": 1.44, "r²SCAN": 1.32, "PBEsol": 0.97}, "η_in_HSE06": 0.87}, {"nucleus": "⁴⁷Ti", "count": 1, "place_Å": "-0.15 0.07 3.02", "from_the_nearest_atom_with_the_most_spin_Å": 2.17, "neighbours": "6 O at 1.82 to 2.17 Å", "spin_on_each_atom": {"HSE06": -0.014, "DD-PBE0": -0.013, "r²SCAN": -0.014, "PBEsol": -0.01}, "spin_in_its_sphere_in_HSE06": {"s": -0.001, "p": -0.002, "d": -0.012}, "isotropic_a_MHz": {"HSE06": 1.36, "DD-PBE0": 1.11, "r²SCAN": 1.63, "PBEsol": 0.84}, "core's_part_of_a_in_HSE06_MHz": -0.35, "axial_b_MHz": {"HSE06": -0.1, "DD-PBE0": -0.1, "r²SCAN": -0.11, "PBEsol": -0.12}, "principal_values_in_HSE06_MHz": [1.5, 1.42, 1.17], "axis_of_b_in_HSE06": "0.35 -0.20 0.91", "quadrupole_coupling_eQVzz/h_MHz": {"HSE06": 26.4, "DD-PBE0": 25.4, "r²SCAN": 25.1, "PBEsol": 23.6}, "η_in_HSE06": 0.96}], "agreement_between_methods": {"about": "Each is against HSE06. The overlap is 1 − Σ|s − s′|/Σ(|s| + |s′|) over all atoms, and is 1 where their spins are the same. The counts and the mean are over the shells above that have a principal value of 5 MHz or more in HSE06, and the mean is of the changes' sizes, in the principal value whose axis lies nearest to that of HSE06's largest.", "DD-PBE0": {"overlap_of_the_atoms'_spins": 0.86, "shells_with_the_same_sign_of_a": "5 of 5", "same_strongest_shell": false, "mean_change_in_the_largest_principal_value_percent": 14}, "r²SCAN": {"overlap_of_the_atoms'_spins": 0.8, "shells_with_the_same_sign_of_a": "5 of 5", "same_strongest_shell": false, "mean_change_in_the_largest_principal_value_percent": 14}, "PBEsol": {"overlap_of_the_atoms'_spins": 0.65, "shells_with_the_same_sign_of_a": "5 of 5", "same_strongest_shell": false, "mean_change_in_the_largest_principal_value_percent": 29}}, "host_crystal": {"space_group": "P4_2/mnm", "primitive_cell_Å": ["0.0000 0.0000 2.9532", "4.5962 0.0000 0.0000", "0.0000 4.5962 0.0000"], "supercell_matrix": [[3, 0, 2], [-3, 2, 0], [-3, 0, 2]], "nearest_image_Å": 12.8}, "run_times": ["a rough start in PBEsol or PBEsol+U, an HSE06 relaxation, and the couplings in HSE06 and then in the three other methods, in VASP (144 atoms): 15,729 s on 16 vCPUs (AMD EPYC)."]}